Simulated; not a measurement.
{"material": "W(110) on GaN(10−10) (wurtzite structure)", "family": "metal films on covalent crystals", "design": {"metal": "W(110)", "substrate": "GaN(10-10)"}, "interface": "W(110) on GaN(10−10) (wurtzite structure)", "metal_structure": "bcc", "model": "A clean film on a clean face, at 0 K. It is strained to a common cell with at least six of its atoms to a layer, and never to a smaller one or a multiple of that, even where the two lattices match, so it usually meets the face at many different sites. The work of adhesion is the work to part them, or twice the metal's surface energy if that is less. The contact angle follows from it by the Young–Dupré equation.", "method": "r²SCAN+rVV10 with PAW at 450 eV, in the DFT code. The learned potential PET-MAD searched for the face's reconstruction and the film's placing, and DFT relaxed the lowest that it found, with the ceramic's lower half held and the film's outer layers rigid. There is no dipole correction. Each material's crystal and surface energy, and an insulator's band edges, were calculated once beforehand, and aren't among this design's timed runs.", "check_against_measurements": {"summary": "This method failed its check. The work of adhesion was compared with published wetting, mostly read at second hand. Nearly all is of liquid drops, whose works were divided by 0.78, the median ratio of the liquids' measured tensions to the calculated surface energies. On 27 pairs, changes were 0.65 J/m² off, where 0.45 was allowed and predicting none gives 0.61, and the values were 0.7 J/m² too high on average, perhaps because the measured faces were oxidised. Changes of metal on one crystal were 0.44 off, against 0.70, and changes of crystal 0.92, against 0.36. The angle was not scored, and the height and the barrier are unchecked. Only six of the listed crystals were compared, and no film of Sb, Bi or a compound.", "properties": {}}, "work_of_adhesion_J_per_m2": 2.93, "work_to_part_J_per_m2": 2.93, "work_to_part_before_sides_relax_J_per_m2": 4.09, "work_to_part_by_PET_MAD_J_per_m2": 2.51, "given_back_as_sides_relax_J_per_m2": {"film": 0.42, "ceramic": 0.73}, "contact_angle_degrees": 104, "metal_surface_energy_J_per_m2": 3.91, "ceramic_surface_energy_mean_of_both_faces_J_per_m2": 2.07, "first_layer_above_highest_ceramic_atom_angstrom": 2.07, "first_layer_to_nearest_ceramic_atom": {"W–Ga": {"least_angstrom": 2.58, "mean_angstrom": 2.79, "film_atoms": 14, "film_atoms_near_the_least": 11, "near_means_within_angstrom": 0.35}, "W–N": {"least_angstrom": 2.07, "mean_angstrom": 2.78, "film_atoms": 14, "film_atoms_near_the_least": 6, "near_means_within_angstrom": 0.35}}, "in_the_top_angstrom_of_a_cell_of_the_bare_face": "2 N and 2 Ga", "area_angstrom2": 98.6, "film_principal_strains": [0.002, -0.0056], "angle_as_laid_between_film_shortest_in_plane_bond_and_face_shortest_repeat_degrees": 0.0, "k_mesh": [3, 2, 1], "electron_barrier_with_HSE06_edges_eV": 1.11, "ceramic_HSE06_gap_on_its_mesh_eV": 3.25, "barrier_range_over_the_middle_atoms_eV": 0.54, "barrier_definition": "The bulk's HSE06 conduction edge, lined up on the electrostatic potential at the slab's middle atoms, less the slab's r²SCAN+rVV10 Fermi level. The range is the span of those atoms' line-ups. That span is between single sites of a thin, relaxed slab, and isn't the mean's error. In 173 test designs the innermost atoms alone moved the mean by at most about 0.25 eV.", "bulk_HSE06_and_r2SCAN_edges_seconds_on_16_CPUs": 12, "structure_relaxed_by_PET_MAD": {"cell_angstrom": [[6.352, 5.173, 0.0], [-6.352, 10.345, 0.0], [0.0, 0.0, 26.372]], "elements": ["Ga", "Ga", "Ga", "Ga", "Ga", "Ga", "N", "N", "N", "N", "N", "N", "Ga", "Ga", "Ga", "Ga", "Ga", "Ga", "N", "N", "N", "N", "N", "N", "Ga", "Ga", "Ga", "Ga", "Ga", "Ga", "N", "N", "N", "N", "N", "N", "Ga", "Ga", "Ga", "Ga", "Ga", "Ga", "N", "N", "N", "N", "N", "N", "Ga", "Ga", "Ga", "Ga", "Ga", "Ga", "N", "N", "N", "N", "N", "N", "Ga", "Ga", "Ga", "Ga", "Ga", "Ga", "N", "N", "N", "N", "N", "N", "W", "W", "W", "W", "W", "W", "W", "W", "W", "W", "W", "W", "W", "W", "W", "W", "W", "W", "W", "W", "W", "W", "W", "W", "W", "W", "W", "W", "W", "W", "W", "W", "W", "W", "W", "W", "W", "W", "W", "W", "W", "W", "W", "W", "W", "W", "W", "W", "W", "W", "W", "W", "W", "W", "W", "W"], "positions_angstrom": [[-3.177, 5.331, 5.717], [-3.177, 10.504, 5.717], [-0.001, 0.158, 5.717], [-0.001, 5.331, 5.717], [-0.001, 10.504, 5.717], [3.175, 5.331, 5.717], [-3.178, 7.125, 5.5], [-3.178, 12.298, 5.5], [-0.002, 1.953, 5.5], [-0.002, 7.125, 5.5], [-0.002, 12.298, 5.5], [3.175, 7.125, 5.5], [-1.59, 7.743, 6.298], [-1.59, 12.916, 6.298], [1.586, 2.57, 6.298], [1.586, 7.743, 6.298], [1.586, 12.916, 6.298], [4.763, 7.743, 6.298], [-1.589, 9.685, 6.34], [4.763, 4.512, 6.34], [1.587, 4.512, 6.34], [1.587, 9.685, 6.34], [-4.765, 9.685, 6.34], [-1.589, 4.512, 6.34], [-1.588, 5.181, 8.232], [-1.588, 10.354, 8.232], [-4.764, 10.354, 8.232], [1.588, 5.181, 8.232], [1.588, 10.354, 8.232], [4.764, 5.181, 8.232], [-1.588, 7.13, 8.232], [-1.588, 12.303, 8.232], [1.588, 1.957, 8.232], [1.588, 7.13, 8.232], [1.588, 12.303, 8.232], [4.764, 7.13, 8.232], [-3.168, 7.759, 9.116], [3.171, 2.574, 9.103], [-0.005, 2.574, 9.104], [0.004, 7.769, 9.108], [0.002, 12.921, 9.116], [3.176, 7.758, 9.104], [-3.176, 9.714, 9.183], [3.173, 4.527, 9.118], [-0.002, 4.528, 9.117], [-0.005, 9.722, 9.18], [0.004, 14.877, 9.166], [3.177, 9.709, 9.128], [3.209, 10.372, 10.968], [-3.173, 10.364, 11.041], [-0.028, 15.507, 11.027], [-0.009, 5.193, 10.946], [0.026, 10.373, 11.054], [3.134, 5.175, 10.952], [-3.115, 7.132, 10.959], [-3.223, 12.288, 10.943], [-0.049, 1.915, 10.94], [0.036, 7.124, 10.946], [0.01, 12.307, 10.969], [3.162, 7.102, 10.94], [-1.507, 7.722, 11.934], [-1.634, 12.897, 11.871], [1.511, 2.53, 11.871], [1.615, 7.708, 11.915], [-4.71, 7.719, 11.909], [-1.629, 2.515, 11.894], [-1.579, 9.697, 12.084], [4.686, 4.523, 11.905], [1.545, 4.516, 11.848], [1.66, 9.703, 11.918], [-4.762, 9.682, 12.068], [-1.566, 4.513, 11.856], [2.35, 17.431, 14.313], [3.149, 14.825, 13.987], [3.926, 12.136, 14.297], [4.905, 9.656, 13.878], [-0.377, 17.429, 14.241], [0.544, 14.841, 14.093], [1.276, 12.157, 14.393], [2.09, 9.632, 13.943], [3.161, 7.044, 14.212], [-2.127, 14.834, 13.942], [-1.358, 12.208, 14.394], [5.761, 14.768, 14.12], [6.683, 12.166, 14.227], [1.437, 20.01, 13.875], [3.14, 18.702, 16.416], [4.055, 16.035, 16.43], [4.936, 13.483, 16.378], [5.877, 10.872, 16.371], [0.419, 18.688, 16.373], [1.353, 16.06, 16.386], [2.228, 13.507, 16.41], [3.153, 10.851, 16.419], [4.041, 8.319, 16.349], [-1.372, 16.078, 16.361], [-0.496, 13.53, 16.434], [0.428, 10.835, 16.45], [1.317, 8.296, 16.364], [2.259, 5.72, 16.347], [2.239, 17.363, 18.636], [3.146, 14.776, 18.636], [4.054, 12.19, 18.636], [4.961, 9.604, 18.636], [-0.484, 17.363, 18.636], [0.424, 14.776, 18.636], [1.331, 12.19, 18.636], [2.239, 9.604, 18.636], [3.146, 7.017, 18.636], [-2.299, 14.776, 18.636], [-1.391, 12.19, 18.636], [5.869, 14.776, 18.636], [6.776, 12.19, 18.636], [1.331, 19.949, 18.636], [3.146, 18.656, 20.872], [4.054, 16.07, 20.872], [4.961, 13.483, 20.872], [5.869, 10.897, 20.872], [0.424, 18.656, 20.872], [1.331, 16.07, 20.872], [2.239, 13.483, 20.872], [3.146, 10.897, 20.872], [4.054, 8.31, 20.872], [-1.391, 16.07, 20.872], [-0.484, 13.483, 20.872], [0.424, 10.897, 20.872], [1.331, 8.31, 20.872], [2.239, 5.724, 20.872]]}, "structure_relaxed_by_DFT": {"cell_angstrom": [[6.352, 5.173, 0.0], [-6.352, 10.345, 0.0], [0.0, 0.0, 26.372]], "elements": ["Ga", "Ga", "Ga", "Ga", "Ga", "Ga", "N", "N", "N", "N", "N", "N", "Ga", "Ga", "Ga", "Ga", "Ga", "Ga", "N", "N", "N", "N", "N", "N", "Ga", "Ga", "Ga", "Ga", "Ga", "Ga", "N", "N", "N", "N", "N", "N", "Ga", "Ga", "Ga", "Ga", "Ga", "Ga", "N", "N", "N", "N", "N", "N", "Ga", "Ga", "Ga", "Ga", "Ga", "Ga", "N", "N", "N", "N", "N", "N", "Ga", "Ga", "Ga", "Ga", "Ga", "Ga", "N", "N", "N", "N", "N", "N", "W", "W", "W", "W", "W", "W", "W", "W", "W", "W", "W", "W", "W", "W", "W", "W", "W", "W", "W", "W", "W", "W", "W", "W", "W", "W", "W", "W", "W", "W", "W", "W", "W", "W", "W", "W", "W", "W", "W", "W", "W", "W", "W", "W", "W", "W", "W", "W", "W", "W", "W", "W", "W", "W", "W", "W"], "positions_angstrom": [[-3.177, 5.331, 5.717], [-3.177, 10.504, 5.717], [-0.001, 0.158, 5.717], [-0.001, 5.331, 5.717], [-0.001, 10.504, 5.717], [3.175, 5.331, 5.717], [-3.178, 7.125, 5.5], [-3.178, 12.298, 5.5], [-0.002, 1.953, 5.5], [-0.002, 7.125, 5.5], [-0.002, 12.298, 5.5], [3.175, 7.125, 5.5], [-1.59, 7.743, 6.298], [-1.59, 12.916, 6.298], [1.586, 2.57, 6.298], [1.586, 7.743, 6.298], [1.586, 12.916, 6.298], [4.763, 7.743, 6.298], [-1.589, 9.685, 6.34], [4.763, 4.512, 6.34], [1.587, 4.512, 6.34], [1.587, 9.685, 6.34], [-4.765, 9.685, 6.34], [-1.589, 4.512, 6.34], [-1.588, 5.181, 8.232], [-1.588, 10.354, 8.232], [-4.764, 10.354, 8.232], [1.588, 5.181, 8.232], [1.588, 10.354, 8.232], [4.764, 5.181, 8.232], [-1.588, 7.13, 8.232], [-1.588, 12.303, 8.232], [1.588, 1.957, 8.232], [1.588, 7.13, 8.232], [1.588, 12.303, 8.232], [4.764, 7.13, 8.232], [-3.169, 7.757, 9.116], [3.171, 2.574, 9.101], [-0.005, 2.575, 9.108], [0.005, 7.764, 9.111], [0.002, 12.92, 9.117], [3.176, 7.759, 9.104], [-3.176, 9.71, 9.17], [3.174, 4.525, 9.106], [-0.001, 4.527, 9.106], [-0.004, 9.716, 9.163], [0.005, 14.874, 9.15], [3.177, 9.708, 9.117], [3.213, 10.373, 10.967], [-3.174, 10.363, 11.038], [-0.024, 15.506, 11.018], [-0.01, 5.182, 10.954], [0.023, 10.374, 11.039], [3.124, 5.168, 10.952], [-3.115, 7.13, 10.943], [-3.225, 12.279, 10.916], [-0.045, 1.91, 10.932], [0.049, 7.116, 10.939], [0.004, 12.302, 10.95], [3.17, 7.095, 10.926], [-1.498, 7.722, 11.931], [-1.642, 12.892, 11.868], [1.517, 2.536, 11.881], [1.626, 7.716, 11.915], [-4.712, 7.724, 11.91], [-1.626, 2.526, 11.9], [-1.568, 9.69, 12.053], [4.688, 4.514, 11.875], [1.543, 4.507, 11.84], [1.657, 9.698, 11.897], [-4.768, 9.685, 12.043], [-1.569, 4.502, 11.843], [2.31, 17.377, 14.278], [3.155, 14.8, 13.975], [3.935, 12.136, 14.264], [4.917, 9.627, 13.913], [-0.415, 17.383, 14.218], [0.542, 14.801, 14.09], [1.275, 12.139, 14.346], [2.112, 9.615, 13.95], [3.138, 7.019, 14.182], [-2.128, 14.776, 13.919], [-1.376, 12.166, 14.328], [5.775, 14.758, 14.116], [6.677, 12.155, 14.195], [1.411, 19.96, 13.913], [3.136, 18.663, 16.364], [4.057, 16.012, 16.397], [4.932, 13.457, 16.34], [5.876, 10.845, 16.337], [0.412, 18.656, 16.339], [1.35, 16.029, 16.353], [2.218, 13.468, 16.375], [3.149, 10.825, 16.378], [4.036, 8.294, 16.31], [-1.376, 16.041, 16.327], [-0.501, 13.484, 16.386], [0.423, 10.818, 16.417], [1.318, 8.272, 16.328], [2.258, 5.682, 16.308], [2.24, 17.333, 18.596], [3.147, 14.746, 18.596], [4.055, 12.16, 18.596], [4.962, 9.574, 18.596], [-0.483, 17.333, 18.596], [0.425, 14.746, 18.596], [1.332, 12.16, 18.596], [2.24, 9.574, 18.596], [3.147, 6.987, 18.596], [-2.298, 14.746, 18.596], [-1.39, 12.16, 18.596], [5.87, 14.746, 18.596], [6.777, 12.16, 18.596], [1.332, 19.919, 18.596], [3.147, 18.626, 20.832], [4.055, 16.04, 20.832], [4.962, 13.453, 20.832], [5.87, 10.867, 20.832], [0.425, 18.626, 20.832], [1.332, 16.04, 20.832], [2.24, 13.453, 20.832], [3.147, 10.867, 20.832], [4.055, 8.281, 20.832], [-1.39, 16.04, 20.832], [-0.483, 13.453, 20.832], [0.425, 10.867, 20.832], [1.332, 8.281, 20.832], [2.24, 5.694, 20.832]]}, "notes_on_the_results": {"warnings": ["The ceramic's top, from which the height is taken, is at its highest N, and 0.22 Å above the bare face's. Of the atoms in its outer 1 Å, 2 of 12 N have risen by 0.21 to 0.22 Å and 6 of 12 Ga have risen by 0.26 to 0.33 Å. The rest have kept their heights within 0.1 Å."]}, "run_times": ["search of a film's placings with PET-MAD (128 atoms): 112 s on 16 vCPUs (AMD EPYC).", "r²SCAN+rVV10 relaxation of a slab, 5 runs (56 to 128 atoms): 42 to 375 s each on 16 vCPUs (AMD EPYC, Intel Xeon).", "r²SCAN+rVV10 levels of a slab (128 atoms): 155 s on 16 vCPUs (Intel Xeon)."]}